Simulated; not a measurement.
{"formula": "Ce4MnBr5", "space_group": "C2/m", "property": "electric field gradients and quadrupole couplings", "method": {"name": "r²SCAN+rVV10", "program": "dft", "known_error": "In our tests on 74 crystals, none a known magnet or with a U, 83 quadrupole couplings lay typically 10% from the measured ones, but small ones can be far off, and in four salts with nearly degenerate d orbitals Fe's Mössbauer splittings were mostly 1.6 to 3 times too large."}, "notes": ["The gradients are for atoms at rest. Vzz is the tensor's principal value of largest size. A coupling is the size of eQVzz/h, for the isotope's tabulated quadrupole moment Q (Stone, IAEA, INDC(NDS)-0833, 2021). A site's number counts its element's sites in the structure's order.", "Spin–orbit coupling is left out, which can move the gradients at and beside Ce. In our tests it moved some heavy elements' by next to nothing, and Bi's in Bi₂Se₃ by over half.", "The gradients are those of the magnetic state, whose order, uneven filling of the orbitals or slight distortion can give a site a gradient or an asymmetry that the structure's symmetry forbids. Where it makes a site's atoms differ, the largest is given. An NQR line leaves out the hyperfine field of that order, which would split it.", "The remaining notes are on the crystal's structure and ground state.", "r²SCAN leaves the 4f electron of trivalent Ce at the Fermi level, which can make an insulator a metal. A partly filled 4f shell has several states in r²SCAN, and a calculation can end in one that is up to 0.1 eV per atom above the lowest.", "Beside the open 4f shell of trivalent Ce, Eu or Yb, the gap in r²SCAN+rVV10 usually opens at the 4f levels, and was 4 to 8 times too narrow in our tests on five oxides.", "r²SCAN+rVV10 can choose the wrong magnetic order, or give one to a crystal that really has none."], "caution": "Some of these results are doubtful; see the notes after them.", "values": {"sites": {"Ce1": {"Vzz_1e21_V_per_m2": null}, "Ce2": {"Vzz_1e21_V_per_m2": null}, "Mn": {"Vzz_1e21_V_per_m2": -11.8, "asymmetry": 0.94, "isotope": "55Mn", "quadrupole_coupling_size_MHz": 94.2, "highest_NQR_line_MHz": 25.1}, "Br1": {"Vzz_1e21_V_per_m2": -9.62, "asymmetry": 0.38, "Vzz_axis": "at 88° to its shortest bond (to Ce)", "isotope": "79Br", "quadrupole_coupling_size_MHz": 71.8, "highest_NQR_line_MHz": 36.8}, "Br2": {"Vzz_1e21_V_per_m2": 2.91, "asymmetry": 0.32, "Vzz_axis": "along a", "isotope": "79Br", "quadrupole_coupling_size_MHz": 21.7, "highest_NQR_line_MHz": 11.0}, "Br3": {"Vzz_1e21_V_per_m2": -3.19, "asymmetry": 0.5, "Vzz_axis": "towards a neighbouring Ce", "isotope": "79Br", "quadrupole_coupling_size_MHz": 23.8, "highest_NQR_line_MHz": 12.4}}}, "structure": {"cell": {"a": 17.889, "b": 4.247, "c": 9.03, "beta": 108.14}, "sites": [["Ce", "4i", 0.1416, 0, 0.0709], ["Ce", "4i", 0.5105, 0, 0.2491], ["Mn", "2a", 0, 0, 0], ["Br", "2c", 0, 0, 0.5], ["Br", "4i", 0.3328, 0, 0.1595], ["Br", "4i", 0.3163, 0, 0.6726]], "relaxed_in": "r²SCAN+rVV10", "starting_structure": "a calculated one from the Alexandria database"}, "ground_state": {"method": "r²SCAN+rVV10", "program": "dft", "energy_above_hull_meV_per_atom": 66, "magnetic_order": "antiferromagnetic"}, "notes_on_the_results": {"notes": ["In 10²¹ V/m², Vzz comes out as +8.47 (asymmetry 0.52) at Ce1 and +6.6 (asymmetry 0.76) at Ce2. That isn't given as a value, since the f shell may be partly filled, and this calculation can't be relied on for which of its orbitals are filled.", "By Löwdin's projections, Br1's p orbital along the axis of Vzz holds 1.88 electrons, and the two across it 1.76 each on average; Br2's p orbital along the axis of Vzz holds 1.75 electrons, and the two across it 1.80 each on average; Br3's p orbital along the axis of Vzz holds 1.79 electrons, and the two across it 1.78 each on average. These counts move charge from anions to cations, so they compare only between sites with like neighbours, and to about 0.03 electron. In our tests an imbalance of under 0.2 electron followed the gradient poorly.", "Where the asymmetry is near 1, Vzz's sign and axis say little.", "The remaining notes are on the crystal's structure and ground state.", "In its magnetic order, a distortion strains the crystal by up to 0.3% and shifts atoms by up to 0.02 Å, which is averaged out in the structure that is given."]}, "run_times": {"this_property": ["r²SCAN+rVV10 single point with electric field gradients (20 atoms, 96 k-points, spin-polarised): 31 min on 16 vCPUs (Intel Xeon).", "r²SCAN+rVV10 single point (20 atoms, 96 k-points, spin-polarised): 27 min on 16 vCPUs (Intel Xeon).", "Together these used 15 vCPU-hours."]}}